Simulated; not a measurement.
{"formula": "C4H8BF4N5", "space_group": "P-1", "property": "band gap", "method": {"name": "HSE06, without phonons or spin–orbit coupling, but for the values that name the coupling", "program": "dft", "known_error": "In our tests on crystals of molecules or rare-gas atoms, HSE06's gap was 2 to 4.6 eV narrower than our G₀W₀'s and 3.8 narrower than one measured band gap, though 0.3 above one edge of absorption."}, "notes": ["HSE06's band edges were sought on its k-mesh, at points where the ground state's bands lie at or near their edges, and where its own levels pointed to a narrower gap. So a place that symmetry doesn't fix is usually taken from those bands, and is only rough.", "Coordinates of k are in the reciprocal axes of the conventional cell."], "structure": {"cell": {"a": 6.703, "b": 8.257, "c": 8.269, "alpha": 62.7, "beta": 84.5, "gamma": 81.68}, "sites": [["C", "2i", 0.0175, 0.282, 0.4325], ["C", "2i", 0.1316, 0.8325, 0.7356], ["C", "2i", 0.1213, 0.8619, 0.8998], ["C", "2i", 0.2677, 0.8566, 0.4638], ["H", "2i", -0.0349, 0.8912, 0.9375], ["H", "2i", 0.12, 0.3081, 0.1768], ["H", "2i", 0.1723, 0.3759, 0.5618], ["H", "2i", 0.1863, 0.7374, 1.0137], ["H", "2i", 0.2068, 0.9737, 0.8755], ["H", "2i", 0.2765, 0.4089, 0.349], ["H", "2i", 0.4198, 0.8923, 0.2278], ["H", "2i", 0.5213, 0.9814, 0.3552], ["B", "2i", 0.3536, 0.3681, 0.8705], ["N", "2i", 0.0138, 0.2572, 0.2798], ["N", "2i", 0.124, 0.7749, 0.4371], ["N", "2i", 0.1676, 0.3607, 0.4473], ["N", "2i", 0.2735, 0.8918, 0.6103], ["N", "2i", 0.4135, 0.9146, 0.3389], ["F", "2i", 0.1802, 0.366, 0.7884], ["F", "2i", 0.2919, 0.4253, 1.0064], ["F", "2i", 0.4552, 0.1911, 0.9506], ["F", "2i", 0.5235, 0.5099, 0.2606]], "relaxed_in": "r²SCAN+rVV10", "starting_structure": "a measured one from the Crystallography Open Database"}, "values": {"band_gap_eV": 5.19, "gap_type": "indirect", "valence_top_at": "near k = (−0.07, 0.23, 0.29)", "conduction_bottom_at": "zone-boundary point k = (0.5, 0, 0)", "least_direct_gap_eV": 5.24, "least_direct_gap_at": "near k = (−0.05, 0.07, 0.04)", "band_gap_with_spin_orbit_eV": 5.18}, "ground_state": {"method": "r²SCAN+rVV10", "program": "dft", "energy_above_hull_meV_per_atom": 63, "band_gap_eV": 4.22, "magnetic_order": "none"}, "notes_on_the_results": {"notes": ["The gap with spin–orbit coupling is HSE06's, less the 0.01 eV that the coupling takes from the gap in r²SCAN on this structure.", "The remaining notes are on the crystal's structure and ground state.", "Its volume ends 9% smaller than in the measured structure from which it began. The calculation leaves out thermal and zero-point expansion."]}, "run_times": {"this_property": ["HSE06 single point with band energies (44 atoms, 18 k-points, bands at 8 k-points): 21 s on 16 vCPUs (AMD EPYC).", "r²SCAN single point, 2 runs (44 atoms): 7 s (36 k-points) and 17 s (120 k-points) on 16 vCPUs (AMD EPYC).", "r²SCAN single point with band energies, 2 runs (44 atoms, 36 k-points): 9 s (bands at 52 k-points) and 16 s (bands at 117 k-points) on 16 vCPUs (AMD EPYC).", "r²SCAN+SOC single point with band energies (44 atoms, 36 k-points, with a search for the band edges over many further k-points): 22 s on 16 vCPUs (AMD EPYC).", "Together these used 25 vCPU-minutes.", "Of these, the runs added for a study of the band edges with spin–orbit coupling (methods run: r²SCAN, r²SCAN+SOC) used 19 vCPU-minutes.", "A calculation may also rest on runs that weren't added for it."]}}